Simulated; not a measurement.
{"series": "Capture at the levels of Be_Al–Mg_Al in wurtzite AlN", "what_changes": "the charge", "about": "These values are gathered from the members' own records, and the series may have further members that aren't given here. A pair of members is compared in the methods that have both. The methods disagree on it if two put it in opposite orders, each by more than any stated margin, and it's otherwise too close to tell if one is within that margin. Signs are counted likewise. A percentage is null where the mean size is within the margin. Agreement between methods doesn't show that they're right.", "quantities": [{"quantity": "the level above the valence band, in eV", "methods_and_checks": ["DFT, in supercells of 120 to 224 sites, with the screened hybrid HSE06, r²SCAN with 1/ε∞ of exact exchange (DD-r²SCAN), the middle-range hybrid HISS and plain r²SCAN. Each has its own band edges and its own curves, along the line between the two charges' minima. A small v is a vacancy. HSE06's levels passed their lab check, missing 55 measured ones, mostly in Si, Ge and GaN, by 0.13 eV on average (10% of the gap), while HISS's and r²SCAN's failed it. HSE06's differences within a host missed by 0.14 eV, nearly their own mean size, its only three in oxides were about 0.4 eV too shallow, and no gate oxide or silicon nitride was checked."], "members": [{"member": "(+1/0)", "note": "Its own record has further notes. It's outside the gap in r²SCAN. The search for starts, in HSE06 or r²SCAN, met a state well under its own lowest Be_Al–Mg_Al(+1), at this charge or another, in which the host had rearranged further or another defect had formed. That state wasn't taken as a start.", "HSE06": 0.05, "DD-r²SCAN": 0.52, "HISS": 0.4, "r²SCAN": -0.22}, {"member": "(-1/-2)", "note": "Its own record has further notes.", "HSE06": 1.63, "DD-r²SCAN": 2.16, "HISS": 2.08, "r²SCAN": 1.19}], "agreement": {"margin": 0.03, "all methods": {"on_each_pair's_order": {"disagree": 0}}, "DD-r²SCAN against HSE06": {"on_each_member's_sign": {"disagree": 0}, "on_each_pair's_order": {"disagree": 0}, "mean_difference": 0.5, "mean_absolute_difference_as_percent_of_the_mean_size": 59.5, "mean_absolute_difference_in_changes_between_members_as_percent_of_their_mean_size": 3.8}, "HISS against HSE06": {"on_each_member's_sign": {"disagree": 0}, "on_each_pair's_order": {"disagree": 0}, "mean_difference": 0.4, "mean_absolute_difference_as_percent_of_the_mean_size": 47.6, "mean_absolute_difference_in_changes_between_members_as_percent_of_their_mean_size": 6.3}, "r²SCAN against HSE06": {"on_each_pair's_order": {"disagree": 0}, "mean_difference": -0.355, "mean_absolute_difference_as_percent_of_the_mean_size": 42.3, "mean_absolute_difference_in_changes_between_members_as_percent_of_their_mean_size": 10.8}}}, {"quantity": "the mean of the two charges' relaxation energies, in eV", "methods_and_checks": ["DFT, in supercells of 120 to 224 sites, with the screened hybrid HSE06, r²SCAN with 1/ε∞ of exact exchange (DD-r²SCAN), the middle-range hybrid HISS and plain r²SCAN. Each has its own band edges and its own curves, along the line between the two charges' minima. A small v is a vacancy. These missed their lab check: 20 in HSE06, mostly in GaN, were too large by 0.17 eV on average (53% of their mean), as an offset and not a factor, though changes within a host were good to 28%."], "members": [{"member": "(+1/0)", "note": "Its own record has further notes. HSE06's, DD-r²SCAN's and r²SCAN's rest on an extended curve.", "HSE06": 0.59, "DD-r²SCAN": 0.76, "HISS": 0.87, "r²SCAN": 0.29}, {"member": "(-1/-2)", "note": "Its own record has further notes.", "HSE06": 0.76, "DD-r²SCAN": 0.86, "HISS": 0.95}]}, {"quantity": "the classical barrier to capturing a hole, in eV, where the level is in the gap and the curves give one under 2.5", "methods_and_checks": ["DFT, in supercells of 120 to 224 sites, with the screened hybrid HSE06, r²SCAN with 1/ε∞ of exact exchange (DD-r²SCAN), the middle-range hybrid HISS and plain r²SCAN. Each has its own band edges and its own curves, along the line between the two charges' minima. A small v is a vacancy. These missed their lab check: half of 16 in HSE06 were 0.12 to 2.3 eV where the measured activation energy is under 0.09, so a high one doesn't show that the real capture is slow."], "members": [{"member": "(+1/0)", "note": "Its own record has further notes. DD-r²SCAN's rests on an extended curve.", "DD-r²SCAN": 0.01, "HISS": 0.06}, {"member": "(-1/-2)", "note": "Its own record has further notes. HSE06's is 0.3 to 0.6, by where the extension begins. r²SCAN's rests on an extended curve. In HSE06 the range of the hole's barrier includes an extension from a point at which two orbitals seem to mix, which tends to be too high."}]}]}